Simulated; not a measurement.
{"formula": "K8Cr4UO18(NO3)2", "space_group": "P-1", "property": "refractive index and optical absorption", "method": {"name": "r²SCAN by independent particles, moved to HSE06's gap, without excitons, local fields, phonons or spin–orbit coupling", "program": "dft", "known_error": "In our tests on 54 crystals with direct gaps over 1.2 eV, it missed the refractive index measured below the gap by 3% on average, while Abbe numbers were about a quarter too high, and absorption near the edge was often only half the measured."}, "notes": ["With an empty 5f shell, the real absorption can begin far under HSE06's gap. UO₃'s begins about 1 eV under it (Wei et al., Chem. Sci. 16, 6744, 2025), and uranyl salts absorb from 2.5 eV (Skrodzki et al., Sci. Rep. 8, 11629, 2018), though our HSE06 gives UO₂F₂ a gap of 5.0 eV. If p, d or f levels of uranium form a band edge, spin–orbit coupling mixes them, which can brighten a weak or forbidden transition, though not one that parity forbids. r²SCAN misplaces the f levels of uranium, so the transitions from or to them are unreliable.", "The onsets share the error of HSE06's gap.", "Coordinates of k are in the reciprocal axes of the conventional cell.", "The remaining notes are on the crystal's structure and ground state.", "Where empty 5f levels set the gap, that in r²SCAN can be far narrower than a hybrid functional's, and we haven't tested it against measurement.", "With spin–orbit coupling a gap in r²SCAN is usually too narrow, so it needn't be nearer the real one than the gap without."], "caution": "Some of these results are doubtful; see the notes after them.", "values": {"refractive_index_at_long_wavelengths": 1.78, "electronic_permittivity": 3.18, "refractive_index_at_589_nm": 1.83, "refractive_index_at_589_nm_by_polarisation": {"at 51° from b": 1.78, "at 28° from a": 1.84, "at 22° from c": 1.85}, "birefringence_at_long_wavelengths": 0.064, "birefringence_at_589_nm": 0.067, "abbe_number": 25, "onset_of_direct_absorption_at_1_per_μm_eV": 4.7, "onset_above_band_gap_eV": 0.46, "onset_of_direct_absorption_at_10_per_μm_eV": 4.88, "direct_absorption_at_589_nm_per_μm": 0, "efficiency_of_an_ideal_solar_cell_0.5_μm_thick_by_direct_absorption_percent": 0.0}, "structure": {"cell": {"a": 6.993, "b": 9.712, "c": 9.688, "alpha": 105.84, "beta": 98.32, "gamma": 93.11}, "sites": [["K", "2i", -0.0067, 0.2632, 0.7529], ["K", "2i", 0.2581, 0.5098, 0.5433], ["K", "2i", 0.383, 0.0933, 0.3522], ["K", "2i", 0.3877, 0.6874, 0.9441], ["Cr", "2i", 0.1227, 0.8737, 0.6347], ["Cr", "2i", 0.1477, 0.3898, 0.1618], ["U", "1a", 0, 0, 0], ["N", "2i", 0.4974, 0.7023, 0.2916], ["O", "2i", 0.0095, 0.4705, 0.2739], ["O", "2i", 0.0175, 0.2411, 0.0398], ["O", "2i", 0.0129, 0.9844, 0.7637], ["O", "2i", 0.0406, 0.2468, 0.4759], ["O", "2i", 0.2185, 0.4958, 0.0728], ["O", "2i", 0.2287, 0.9661, 0.5465], ["O", "2i", 0.2608, 0.0059, 0.0456], ["O", "2i", 0.2841, 0.7942, 0.7138], ["O", "2i", 0.3352, 0.3445, 0.2533], ["O", "2i", 0.3801, 0.3653, 0.7745], ["O", "2i", 0.4112, 0.7933, 0.2433], ["O", "2i", 0.46, 0.6783, 0.4064]], "relaxed_in": "r²SCAN", "starting_structure": "a measured one from the Crystallography Open Database"}, "ground_state": {"method": "r²SCAN", "program": "dft", "energy_above_hull_meV_per_atom": 0, "magnetic_order": "none"}, "notes_on_the_results": {"notes": ["Every transition is moved up by 1.66 eV, which makes the least direct gap 4.24 eV, as in HSE06. That is also its band gap.", "The transition across r²SCAN's least direct gap, at the zone-boundary point k = (0.5, 0, 0), is forbidden or nearly so: its Kane energy 2|p|²/m is under 0.01 eV. The first transition at that point whose mean Kane energy is 1 eV or more lies 1.08 eV higher.", "Direct absorption that is under 1 per μm, but can still matter in a thick piece, begins at the least direct gap of 4.24 eV.", "The polarisations' onsets lie close together: their spread, from where one reaches 1 per μm to where all do, is 0.04 eV.", "Up to 11 eV, the mean ε₂, smoothed by 0.1 eV, has peaks of 4.6 at 5.3 eV, 5.0 at 7.4 eV, 4.1 at 8.7 eV and 2.0 at 10.4 eV.", "Spin–orbit coupling, which is left out, narrows the least direct gap by 0.10 eV, and may move the onsets by as much.", "A uranyl group also absorbs light from about 2.5 eV (Skrodzki et al., 2018, Sci. Rep. 8, 11629), by an excitation within the group, which a band gap leaves out.", "The remaining notes are on the crystal's structure and ground state.", "The ground state's band edges weren't searched for again with spin–orbit coupling, so its gap with that may be too wide."]}, "run_times": {"this_property": ["HSE06 single point with band energies (39 atoms, 18 k-points, bands at 6 k-points): 7.6 min on 32 vCPUs (AMD EPYC).", "r²SCAN single point with independent-particle optics (39 atoms, 36 k-points, 308 bands, k·p interpolation between the k-points): 74 s on 16 vCPUs (AMD EPYC).", "r²SCAN single point with independent-particle optics (39 atoms, 36 k-points, 1 k-point for the optics, 96 empty bands): 63 s on 16 vCPUs (AMD EPYC).", "Together these used 4.6 vCPU-hours."]}}